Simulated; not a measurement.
{"formula": "CaMg4Ir", "space_group": "Pmma", "property": "orbital make-up of the electronic states", "method": {"name": "r²SCAN, with Löwdin's projections of the states", "program": "our DFT code", "known_error": "In our tests on 61 crystals, our DFT code and VASP agreed within 0.05 eV on a centre and 1 point on a share nine times in ten, but another choice of orbitals often changes a share by 10 to 60% of itself, and typically moves a centre by 0.1 eV, or by 0.3 for an early metal's d and 0.7 for a metal's p."}, "notes": ["Our DFT code projects the states on free atoms' orbitals, made orthogonal by Löwdin's method, and our own script averages over energy, so counts and shares are approximate.", "A shell's centre is the mean energy of the middle 80% of its filled states, over all its element's atoms, and its marks are the means around their 10% and 90% points. Its count includes its share of the bonds, so a formally empty shell has one too.", "Energies are from the Fermi level, and states are counted down to −12 eV. A shell may have gaps between its marks, so its centre is a mean and needn't be a level. Weight in a distant band can pull a mark far out, and the centre too.", "Densities of states are of both spins, and are converged to about 5%, except beside narrow peaks and in dips. Those at the Fermi level are averaged over about 0.1 eV, so beside a steep edge they take in its tail.", "The empty d shell of Ca is projected on for the shares, and not for the counts.", "The d shell of Ca is wide enough to take in part of the neighbours' states, so its weight at the Fermi level can be too high.", "These states are calculated without spin–orbit coupling, which would split Ir 5d."], "caution": "Some of these results are doubtful; see the notes after them.", "values": {"filled_shells": {"Ir 5d": {"electrons_per_atom": 8.9, "centre_eV": -2.29, "lower_mark_eV": -3.2, "upper_mark_eV": -1.3}}, "states_at_the_fermi_level_per_eV_per_atom": 0.49, "mean_states_per_eV_per_atom_in_ranges_from_the_fermi_level": {"−1.5 to 0 eV": 0.47, "−0.3 to 0 eV": 0.45, "0 to 0.3 eV": 0.51, "0 to 1.5 eV": 0.47}, "shares_at_the_fermi_level_percent": {"Ca 3d": 20, "Ir 5d": 14, "the rest": 67}, "states_at_the_fermi_level_per_eV_per_atom_of_its_element": {"Ca 3d": 0.59, "Ir 5d": 0.4}}, "structure": {"cell": {"a": 8.743, "b": 4.234, "c": 7.487}, "sites": [["Ca", "2e", 0.25, 0, 0.4099], ["Mg", "2a", 0, 0, 0], ["Mg", "2f", 0.25, 0.5, 0.038], ["Mg", "4j", 0.0743, 0.5, 0.6998], ["Ir", "2e", 0.25, 0, 0.8061]], "relaxed_in": "r²SCAN", "starting_structure": "a calculated one from the Alexandria database"}, "ground_state": {"method": "r²SCAN", "program": "our DFT code", "energy_above_hull_meV_per_atom": 20, "magnetic_order": "none"}, "notes_on_the_results": {"notes": ["Within 1.5 eV of the Fermi level the density of states, per eV and atom and averaged over about 0.1 eV, is highest (0.63) at −1.45 eV. Within 1.5 eV of the Fermi level it is lowest (0.30) at the upper end of that range.", "The rest of the states lies in shells that aren't named, such as most elements' outer s, or in no orbital, as between the atoms. At the Fermi level it is so large that the named shells are a poor description. Most metals' empty p shells aren't projected on, so their neighbours' counts and shares take in part of that weight."]}, "run_times": {"this_property": ["Our DFT code, r²SCAN single point with density of states, 2 runs (12 atoms, 180 k-points, 1,152-point k-mesh for the density of states): 26 to 32 s each on 16 vCPUs (AMD EPYC).", "Of these, the runs added for the analysis of the shells (methods run: r²SCAN) used 6.9 vCPU-minutes.", "Of these, the runs added for the analysis of the Fermi level (methods run: r²SCAN) used 8.5 vCPU-minutes.", "A calculation may also rest on runs that weren't added for it."]}}